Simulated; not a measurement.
{"film": "amorphous In–Ga–Zn oxide (In:Ga:Zn = 1:2:1)", "defect": "two H in an oxygen vacancy", "method": "Plane-wave PAW DFT in VASP 6.6.1, with the potentials In_d, Ga_d_GW, Zn, O and H, at 450 eV, in a periodic amorphous cell of about 72 metal atoms, made self-consistent at the one k-point (¼, ¼, ¼). Each run begins with a rough one in PBEsol, which in a charged cell gives a BRMIX warning, as it starts from neutral atoms. Every run is a single point at a structure that r²SCAN relaxed in our DFT code, in a cell that a learned potential had quenched. A defect's structure is a minimum from a search about one site. It needn't be the lowest there, nor its charge the stable one. The cell has one defect for about 100 O, and a uniform background cancels any charge. Its O are matched to the perfect film's by the least movement, which also names any vacant site, and a distance from the defect is from the nearest of that site and its H. r²SCAN and LAK are meta-GGAs, and HSE06 is a screened hybrid. A shift is a core electron's binding energy, as XPS sees it, less its element's mean in the perfect cell. An initial-state shift has no hole, and is that of the depth of r²SCAN's 1s level, for the metals too. A shift with the hole comes from the cost in total energy of taking an electron from one atom's O 1s, In 3d, Ga 2p or Zn 2p shell and out of the cell, while the valence electrons relax, without spin, and the atoms and the other core electrons are held. That cost less the 1s level's depth is set against its mean over eight O, or two atoms of that metal, drawn at random from the perfect cell, and the difference is added to the initial-state shift. A defect's cell is aligned with the perfect one on the levels of the half of the atoms that lie furthest from the defect. The atoms described are any hydroxyl's O, the nearest metal to any H on metal and, where electrons are trapped, the nearby metal or pair of metals whose spheres gain most s electrons in r²SCAN. Beside an H, those must also match the metals that hold the electrons in our DFT code. If that leaves no O or no metal, the most changed one is added, which is that within 4 Å whose 1s level the defect moves most, up or down. In, Ga and Zn count as bonded to O within 2.65, 2.35 and 2.5 Å, and to H within 2.45, 2.2 and 2.25, and H to O within 1.3.", "film's_making": "The film is modelled by 8 cubic, periodic and stoichiometric cells of 171 atoms, with no surface and no hydrogen of their own. A learned potential cooled each from a melt, at 10 K/ps from 1,900 to 700 K, at no pressure. r²SCAN relaxed the cells to zero pressure, though a cube keeps a shear stress of about 1 GPa, and aged them: it put a vacancy (neutral, and +2) or a proton at each O, or a hydride beside each metal atom, relaxed, undid that and relaxed again, and kept any form that was over 0.04 eV lower with no O–O or metal–metal bond. A wider search can still find lower ones. A sputtered or ALD film isn't made so, and its structure may differ.", "known_errors": "An initial-state shift can have the wrong sign beside a defect: in our first 450 or so defects, r²SCAN's hole added 0.4 to 1.0 eV at a hydroxyl, and took 0.3 to 1.0 eV from a metal with trapped electrons, 0.2 ± 0.1 from a hydride's metal and 0.1 ± 0.2 from an O beside a vacancy. Beside a charged defect that was alone, with no free carriers, the shifts would be roughly 0.2 eV higher for each positive charge and lower for each negative one, which can be 100% of them, and that isn't added. The few drawn atoms leave the zero of the shifts with a hole unsure by about 0.04 eV, or 8% of a shift of 0.5 eV. In five defects' cells, a cutoff of 600 eV or four k-points moved r²SCAN's shifts by at most 0.01 eV, or 2% of their mean size. Between gases, such shifts were within about 5% of those of PySCF with all electrons, though each metal had only two or three gases. No larger cell was tried, and no second code has repeated a film.", "lab_check": "Against hydroxyls' measured O 1s shifts in eight crystalline hydroxides and oxyhydroxides, r²SCAN's were 14% (0.16 eV) off on average, mostly too small, which passes our bar of 25%. LAK's and HSE06's were 12% off. In amorphous InGaZnO₄, ZnGa₂O₄ and ZnAl₂O₄, seven separations of O 1s from a metal's line, less the same in that metal's own oxide, were 92% (0.23 eV) off in r²SCAN, which misses that bar, though the sources themselves scatter by 0.1 to 0.3 eV. The shifts of metal–metal bonds in GaSe and InSe had the right sign and were 33% too small, but are too few for a test. No shift at a vacancy or a hydride was checked.", "series": "XPS shifts: pairs of H in oxygen vacancies in amorphous In–Ga–Zn oxide (In:Ga:Zn = 1:2:1)", "cell": {"name": "cell 2, site 126", "atoms_with_no_defect": "In18 Ga36 Zn18 O99", "side_Å": 12.88, "film's_density_g/cm³": 5.66}, "charge": "0", "hydrogen_is": "two H on metals", "metals_about_the_vacant_site_in_the_perfect_film": "In3", "atoms_within_4_Å_of_the_defect_or_described_below,_by_their_numbers_in_this_cell,_xyz_in_Å": "the vacant site: -0.12 -0.23 -0.73; H 170: 0.00 0.00 0.00; H 171: -0.42 -0.07 -2.38; In 11: -0.24 -1.82 -2.16; In 16: 1.81 -0.16 0.05; Ga 38: -2.19 0.43 -3.04; In 12: -0.36 1.88 -0.57; O 130: -1.53 2.03 -2.30; O 162: -2.44 -1.57 -2.73; O 79: 1.78 -1.89 -1.37; O 117: 1.48 1.71 -1.71; Zn 65: 1.37 1.58 -3.59; O 91: 1.46 -1.87 1.36; O 151: -1.57 0.35 -4.83; O 109: -1.91 1.80 0.85; O 83: 1.52 2.23 0.68; O 169: 1.29 -0.01 -4.65; O 155: -0.22 -2.68 -4.04; O 136: -0.51 -3.45 -0.93; O 123: -1.08 -1.02 2.97; O 85: 0.84 0.92 3.13; In 7: -0.25 -1.22 -5.63; O 142: -3.72 0.38 -0.98; Ga 19: 0.29 -2.31 2.84; Ga 33: 1.15 2.63 2.43; Ga 29: -3.58 1.05 0.69; O 84: 3.79 -0.05 0.39; O 133: -3.89 0.72 -3.73; O 139: 0.37 2.73 -4.85; In 2: 1.23 -3.73 0.15; Ga 26: -2.29 -2.97 -4.12; Ga 18: -0.68 1.63 -5.86", "about_this_form": ["The perfect film here is a lower form of the cell, to which the search for this defect led, though the drawn atoms are the first form's."], "atoms": [{"line": "O 1s of atom 83", "is": "the most changed O within 4 Å", "neighbours_(and_how_many_O_each_metal_has)": "Ga at 1.83 Å (4 O), Ga at 2.02 Å (5 O), In at 2.29 Å (5 O), In at 2.49 Å (5 O)", "from_the_defect_Å": 2.78, "in_the_perfect_film": "Ga at 1.81 Å (4 O), In at 2.17 Å (6 O), In at 2.18 Å (5 O)", "moved_from_there_Å": 0.54, "initial-state_shift_in_r²SCAN_eV": 0.06, "of_which_the_change_from_the_perfect_film_eV": 0.45, "shift_with_the_hole_eV": {"r²SCAN": -0.03, "LAK": 0.0, "HSE06": -0.04}}, {"line": "In 3d of atom 16", "is": "the nearest metal to an H on metal", "neighbours": "O at 2.01, 2.18, 2.25, 2.49 and 2.58 Å; H at 1.82 Å; nearest metal In at 3.04 Å", "from_the_defect_Å": 1.82, "in_the_perfect_film": "O at 2.04, 2.09, 2.12, 2.18 and 2.33 Å; nearest metal In at 3.10 Å", "moved_from_there_Å": 0.2, "initial-state_shift_in_r²SCAN_eV": 0.53, "of_which_the_change_from_the_perfect_film_eV": 0.57, "shift_with_the_hole_eV": {"r²SCAN": 0.34, "LAK": 0.36, "HSE06": 0.34}}, {"line": "In 3d of atom 11", "is": "the nearest metal to an H on metal", "neighbours": "O at 2.06, 2.07, 2.17 and 2.29 Å; H at 1.77 Å; nearest metal Ga at 3.07 Å", "from_the_defect_Å": 1.77, "in_the_perfect_film": "O at 2.03, 2.06, 2.07, 2.19 and 2.25 Å; nearest metal Ga at 3.08 Å", "moved_from_there_Å": 0.18, "initial-state_shift_in_r²SCAN_eV": 0.28, "of_which_the_change_from_the_perfect_film_eV": 0.35, "shift_with_the_hole_eV": {"r²SCAN": 0.15, "LAK": 0.12, "HSE06": 0.14}}], "other_atoms_within_4_Å": {"columns": "the atom (and its neighbours), its distance from the defect in Å, its initial-state shift in r²SCAN, and the change in that from the perfect film, in eV", "rows": ["Ga 38 (4 O and 1 H, was 4 O) 1.95 0.22 0.10", "In 12 (5 O and 1 H, was 6 O) 2.00 -0.12 0.83", "O 130 (InGaZn) 2.37 -0.36 0.06", "O 162 (InGa2Zn) 2.55 0.33 -0.31", "O 79 (In3Ga) 2.60 0.48 0.32", "O 117 (In2GaZn, was InGaZn) 2.68 -0.26 0.23", "Zn 65 (4 O) 2.72 -0.39 -0.02", "O 91 (In2GaZn) 2.74 -0.27 -0.18", "O 151 (In2Ga2) 2.74 0.04 0.13", "O 109 (In2Ga) 2.76 -0.39 0.17", "O 169 (InGaZn) 2.84 -0.49 -0.10", "O 155 (In2GaZn) 3.10 0.02 -0.07", "O 136 (In2Ga) 3.25 0.29 0.31", "O 123 (Ga3) 3.32 0.73 0.06", "O 85 (Ga3) 3.37 0.42 0.33", "In 7 (6 O) 3.45 -0.11 0.20", "O 142 (InGaZn) 3.61 -0.09 -0.18", "Ga 19 (5 O) 3.67 0.26 0.02", "Ga 33 (4 O) 3.76 -0.32 0.14", "Ga 29 (4 O) 3.79 -0.02 0.00", "O 84 (In2Ga) 3.81 -0.15 0.12", "O 133 (In2Ga) 3.81 -0.39 -0.11", "O 139 (Ga2Zn) 3.81 0.26 -0.08", "In 2 (6 O) 3.85 0.23 0.18", "Ga 26 (5 O) 3.87 0.18 -0.08", "Ga 18 (4 O) 3.88 0.00 0.03"]}, "initial-state_shifts_in_r²SCAN_of_the_cell's_98_O": {"mean_change_from_the_perfect_film_of_the_17_within_4_Å_eV": 0.07, "greatest_eV": {"here": 0.73, "at_the_same_sites_in_the_perfect_film": 0.67}, "number_over_+0.8_eV": {"here": 0, "at_the_same_sites_in_the_perfect_film": 0}}, "mean_seconds_for_one_hole_on_16_vCPUs,_with_the_last_two_starting_from_r²SCAN's_orbitals": {"the start in PBEsol": 275, "r²SCAN": 446, "LAK": 524, "HSE06": 2846}, "run_times": ["r²SCAN ground state, with core levels and field gradients, in VASP, 2 runs (171 to 172 atoms): 650 to 958 s each on 16 vCPUs (AMD EPYC, Intel Xeon).", "single points with a core hole in r²SCAN, then LAK, then HSE06, in VASP, 3 runs (172 atoms): 3,661 to 4,766 s each on 16 vCPUs (AMD EPYC, Intel Xeon).", "LAK ground state, with core levels and field gradients, in VASP (172 atoms): 746 s on 16 vCPUs (Intel Xeon).", "HSE06 ground state, with core levels and field gradients, in VASP (172 atoms): 3,018 s on 16 vCPUs (Intel Xeon)."]}